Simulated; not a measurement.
{"material": "Rh(111) on ZnAl₂O₄(001) (spinel structure)", "family": "metal films on oxides and halides", "design": {"metal": "Rh(111)", "substrate": "ZnAl2O4(001)"}, "interface": "Rh(111) on ZnAl₂O₄(001) (spinel structure)", "metal_structure": "fcc", "model": "A clean film on a clean face, at 0 K. It is strained to a common cell with at least six of its atoms to a layer, and never to a smaller one or a multiple of that, even where the two lattices match, so it usually meets the face at many different sites. The work of adhesion is the work to part them, or twice the metal's surface energy if that is less. The contact angle follows from it by the Young–Dupré equation.", "method": "r²SCAN+rVV10 with PAW at 450 eV, in the DFT code. The learned potential PET-MAD searched for the face's reconstruction and the film's placing, and DFT relaxed the lowest that it found, with the ceramic's lower half held and the film's outer layers rigid. There is no dipole correction. Each material's crystal and surface energy, and an insulator's band edges, were calculated once beforehand, and aren't among this design's timed runs.", "check_against_measurements": {"summary": "The work of adhesion was compared with published wetting, mostly read at second hand (Harding 1970, Ogino 1973, Li 1992, Gladkikh 2015, and others). Nearly all is of liquid drops, whose works were divided by 0.78, the median ratio of the liquids' measured tensions to the calculated surface energies. On 46 pairs, changes were 0.73 J/m² off, against 0.84 for predicting none, but changes of substrate alone were no better than predicting none, and Fe, Co and Ni on silica came out about 1 J/m² too low. So the least change is supported only for a change of metal. A single contact angle, fitted to all pairs, does better, at 0.60. Pairs that reacted in the laboratory were left out, though some are allowed here, such as Ti on MgO. The angle was not scored, and the height and the barrier are unchecked. Three pairs that were found later, on Y₂O₃ and BaTiO₃, were missed by 0.4 to 0.6 J/m², and leave those figures nearly as they are. Only 16 of the listed crystals were compared, so the rest are unchecked, as are films of Sb, Bi and compounds.", "properties": {"work of adhesion": {"bar": "missed, with an error in a change of 0.73 J/m² where at most 0.45 was allowed, and 73% of signs right where 80% were needed", "least_change_taken_as_resolved": "0.8 J/m²"}}, "failed": {"a work of adhesion's change between two substrates": "an error in a change of 0.68 J/m², against a bar of 0.45 and 0.60 for predicting no change"}}, "warnings": ["This face is polar, so half of its outermost plane was moved to the slab's other side. A real one may be compensated otherwise."], "work_of_adhesion_J_per_m2": 1.13, "work_to_part_J_per_m2": 1.13, "work_to_part_before_sides_relax_J_per_m2": 1.38, "work_to_part_by_PET_MAD_J_per_m2": 0.74, "given_back_as_sides_relax_J_per_m2": {"film": 0.08, "ceramic": 0.18}, "contact_angle_degrees": 125, "metal_surface_energy_J_per_m2": 2.67, "ceramic_surface_energy_mean_of_both_faces_J_per_m2": 1.85, "first_layer_above_highest_ceramic_atom_angstrom": 2.28, "first_layer_to_nearest_ceramic_atom": {"Rh–Zn": {"least_angstrom": 2.63, "mean_angstrom": 3.38, "film_atoms": 21, "film_atoms_near_the_least": 7, "near_means_within_angstrom": 0.35}, "Rh–O": {"least_angstrom": 2.22, "mean_angstrom": 2.69, "film_atoms": 21, "film_atoms_near_the_least": 9, "near_means_within_angstrom": 0.35}, "Rh–Al": {"least_angstrom": 2.64, "mean_angstrom": 3.12, "film_atoms": 21, "film_atoms_near_the_least": 9, "near_means_within_angstrom": 0.35}}, "in_the_top_angstrom_of_a_cell_of_the_bare_face": "8 O, 2 Zn and 4 Al", "area_angstrom2": 130.0, "film_principal_strains": [0.0406, -0.0427], "angle_as_laid_between_film_shortest_in_plane_bond_and_face_shortest_repeat_degrees": 0.0, "k_mesh": [3, 2, 1], "electron_barrier_with_HSE06_edges_eV": 2.9, "ceramic_HSE06_gap_on_its_mesh_eV": 6.05, "barrier_range_over_the_middle_atoms_eV": 0.8, "barrier_definition": "The bulk's HSE06 conduction edge, lined up on the electrostatic potential at the slab's middle atoms, less the slab's r²SCAN+rVV10 Fermi level. The range is the span of those atoms' line-ups. That span is between single sites of a thin, relaxed slab, and isn't the mean's error. In 173 test designs the innermost atoms alone moved the mean by at most about 0.25 eV.", "bulk_HSE06_and_r2SCAN_edges_seconds_on_16_CPUs": 11, "structure_relaxed_by_PET_MAD": {"cell_angstrom": [[5.701, 5.701, 0.0], [-11.401, 11.401, 0.0], [0.0, 0.0, 26.255]], "elements": ["Zn", "Zn", "O", "O", "O", "O", "O", "O", "O", "O", "Al", "Al", "Al", "Al", "Al", "Al", "Al", "Al", "O", "O", "O", "O", "O", "O", "O", "O", "Zn", "Zn", "Zn", "Zn", "O", "O", "O", "O", "O", "O", "O", "O", "Al", "Al", "Al", "Al", "Al", "Al", "Al", "Al", "O", "O", "O", "O", "O", "O", "O", "O", "Zn", "Zn", "Zn", "Zn", "O", "O", "O", "O", "O", "O", "O", "O", "Al", "Al", "Al", "Al", "Al", "Al", "Al", "Al", "O", "O", "O", "O", "O", "O", "O", "O", "Zn", "Zn", "Zn", "Zn", "O", "O", "O", "O", "O", "O", "O", "O", "Al", "Al", "Al", "Al", "Al", "Al", "Al", "Al", "O", "O", "O", "O", "O", "O", "O", "O", "Zn", "Zn", "Rh", "Rh", "Rh", "Rh", "Rh", "Rh", "Rh", "Rh", "Rh", "Rh", "Rh", "Rh", "Rh", "Rh", "Rh", "Rh", "Rh", "Rh", "Rh", "Rh", "Rh", "Rh", "Rh", "Rh", "Rh", "Rh", "Rh", "Rh", "Rh", "Rh", "Rh", "Rh", "Rh", "Rh", "Rh", "Rh", "Rh", "Rh", "Rh", "Rh", "Rh", "Rh", "Rh", "Rh", "Rh", "Rh", "Rh", "Rh", "Rh", "Rh", "Rh", "Rh", "Rh", "Rh", "Rh", "Rh", "Rh", "Rh", "Rh", "Rh", "Rh", "Rh", "Rh", "Rh", "Rh", "Rh", "Rh", "Rh", "Rh", "Rh", "Rh", "Rh", "Rh", "Rh", "Rh", "Rh", "Rh", "Rh", "Rh", "Rh", "Rh", "Rh", "Rh", "Rh"], "positions_angstrom": [[-1.383, 1.423, 5.756], [-7.084, 7.123, 5.756], [-0.003, 11.272, 5.501], [-5.703, 16.973, 5.501], [0.003, 5.433, 5.569], [-5.698, 11.134, 5.569], [-0.006, 8.817, 5.57], [-5.706, 14.518, 5.57], [0.001, 2.979, 5.5], [-5.7, 8.68, 5.5], [-7.091, 15.646, 5.832], [-1.391, 9.946, 5.832], [-1.383, 4.301, 5.815], [-7.084, 10.002, 5.815], [1.389, 4.306, 5.831], [-4.312, 10.006, 5.831], [1.381, 9.949, 5.815], [-4.32, 15.65, 5.815], [2.937, 5.52, 5.778], [-2.764, 11.221, 5.778], [-2.939, 5.522, 5.758], [-8.64, 11.222, 5.758], [2.761, 3.028, 5.777], [-2.939, 8.729, 5.777], [-2.764, 3.028, 5.759], [-8.465, 8.729, 5.759], [1.392, 1.43, 5.75], [-4.309, 7.131, 5.75], [-0.0, 7.126, 6.504], [-5.701, 12.826, 6.504], [1.598, 4.288, 7.665], [-4.103, 9.989, 7.665], [-4.108, 4.261, 7.643], [-9.809, 9.962, 7.643], [4.101, 4.26, 7.666], [-1.6, 9.961, 7.666], [-1.594, 4.288, 7.643], [-7.295, 9.989, 7.643], [-8.533, 14.25, 7.783], [-2.833, 8.549, 7.783], [2.829, 8.551, 7.751], [-2.872, 14.252, 7.751], [2.831, 5.701, 7.784], [-2.869, 11.402, 7.784], [-2.83, 5.699, 7.75], [-8.531, 11.4, 7.75], [-1.552, 7.122, 7.805], [-7.253, 12.823, 7.805], [4.068, 7.128, 7.784], [-1.633, 12.829, 7.784], [-4.069, 7.121, 7.783], [-9.77, 12.822, 7.783], [1.55, 7.128, 7.806], [-4.15, 12.828, 7.806], [-0.0, 9.976, 8.729], [-5.701, 15.677, 8.729], [-0.0, 4.276, 8.729], [-5.701, 9.976, 8.729], [-2.844, 8.356, 9.676], [-8.548, 14.035, 9.708], [2.85, 8.411, 9.624], [-2.856, 14.128, 9.651], [-2.844, 5.843, 9.618], [-8.544, 11.524, 9.656], [2.846, 5.897, 9.684], [-2.853, 11.612, 9.701], [-9.986, 12.822, 9.671], [-4.274, 7.122, 9.655], [1.416, 7.128, 9.678], [-4.271, 12.836, 9.694], [-1.416, 7.129, 9.676], [-7.126, 12.806, 9.692], [-1.425, 1.432, 9.664], [-7.118, 7.128, 9.665], [-0.024, 2.694, 9.836], [-5.725, 8.39, 9.828], [0.032, 8.392, 9.825], [-5.693, 14.078, 9.858], [0.027, 0.162, 9.843], [-5.678, 5.862, 9.814], [-0.026, 5.86, 9.826], [-5.714, 11.566, 9.862], [2.836, 5.725, 11.769], [-2.812, 11.44, 11.847], [-2.86, 4.282, 10.771], [-8.538, 9.97, 10.879], [-1.264, 7.202, 11.609], [-6.957, 12.871, 11.72], [-1.284, 1.376, 11.619], [-6.944, 7.039, 11.634], [1.245, 1.515, 11.665], [-4.413, 7.175, 11.598], [1.265, 7.058, 11.621], [-4.434, 12.767, 11.698], [-5.662, 17.104, 11.723], [0.093, 11.379, 11.678], [-0.099, 5.715, 11.689], [-5.702, 11.384, 11.719], [0.099, 8.552, 11.692], [-5.683, 14.258, 11.709], [-0.106, 2.882, 11.708], [-5.712, 8.545, 11.701], [1.169, 4.313, 11.941], [-4.354, 9.974, 11.887], [1.26, 9.966, 11.858], [-4.515, 15.66, 11.888], [-1.186, 9.935, 11.955], [-7.023, 15.666, 11.889], [-1.287, 4.321, 11.884], [-6.857, 9.974, 11.899], [-2.821, 8.539, 11.763], [2.818, 2.825, 11.817], [2.108, 15.663, 14.14], [-1.571, 11.934, 14.251], [-4.287, 12.464, 14.16], [0.282, 13.77, 14.331], [-2.42, 14.343, 14.306], [-5.053, 14.939, 14.216], [-7.741, 15.48, 14.108], [-0.568, 16.208, 14.215], [-3.211, 16.8, 14.303], [-5.919, 17.353, 14.356], [-8.625, 17.9, 14.315], [-11.364, 18.419, 14.252], [-1.307, 18.697, 14.144], [-4.034, 19.218, 14.216], [-6.722, 19.765, 14.302], [-9.434, 20.338, 14.25], [-0.852, 9.476, 14.143], [-4.749, 21.693, 14.113], [-7.474, 22.2, 14.144], [1.128, 11.354, 14.281], [2.992, 13.213, 14.274], [3.395, 14.756, 16.365], [-0.389, 10.953, 16.416], [-3.127, 11.482, 16.362], [1.537, 12.829, 16.442], [-1.22, 13.388, 16.447], [-3.929, 13.927, 16.414], [-6.58, 14.474, 16.349], [0.688, 15.284, 16.429], [-2.035, 15.836, 16.45], [-4.715, 16.4, 16.464], [-7.452, 16.925, 16.45], [-10.17, 17.452, 16.392], [-0.117, 17.715, 16.342], [-2.792, 18.29, 16.402], [-5.526, 18.846, 16.45], [-8.298, 19.378, 16.444], [-10.999, 19.932, 16.381], [-3.565, 20.722, 16.323], [-6.322, 21.264, 16.388], [-9.03, 21.804, 16.422], [-7.155, 23.693, 16.381], [-1.071, 8.09, 18.568], [0.829, 9.99, 18.568], [-1.885, 10.533, 18.568], [2.729, 11.89, 18.568], [0.015, 12.433, 18.568], [-2.7, 12.976, 18.568], [-5.414, 13.519, 18.568], [1.915, 14.333, 18.568], [-0.8, 14.876, 18.568], [-3.514, 15.419, 18.568], [-6.229, 15.962, 18.568], [-8.943, 16.505, 18.568], [1.101, 16.776, 18.568], [-1.614, 17.319, 18.568], [-4.328, 17.862, 18.568], [-7.043, 18.405, 18.568], [-9.758, 18.948, 18.568], [-2.428, 19.763, 18.568], [-5.143, 20.306, 18.568], [-7.858, 20.848, 18.568], [-5.957, 22.749, 18.568], [2.277, 15.781, 20.755], [-1.523, 11.981, 20.755], [-4.238, 12.524, 20.755], [0.377, 13.881, 20.755], [-2.338, 14.424, 20.755], [-5.052, 14.967, 20.755], [-7.767, 15.51, 20.755], [-0.438, 16.324, 20.755], [-3.152, 16.867, 20.755], [-5.867, 17.41, 20.755], [-8.581, 17.953, 20.755], [-11.296, 18.496, 20.755], [-1.252, 18.767, 20.755], [-3.967, 19.31, 20.755], [-6.681, 19.853, 20.755], [-9.396, 20.396, 20.755], [-0.709, 9.538, 20.755], [-4.781, 21.753, 20.755], [-7.496, 22.296, 20.755], [1.191, 11.438, 20.755], [3.091, 13.338, 20.755]]}, "structure_relaxed_by_DFT": {"cell_angstrom": [[5.701, 5.701, 0.0], [-11.401, 11.401, 0.0], [0.0, 0.0, 26.255]], "elements": ["Zn", "Zn", "O", "O", "O", "O", "O", "O", "O", "O", "Al", "Al", "Al", "Al", "Al", "Al", "Al", "Al", "O", "O", "O", "O", "O", "O", "O", "O", "Zn", "Zn", "Zn", "Zn", "O", "O", "O", "O", "O", "O", "O", "O", "Al", "Al", "Al", "Al", "Al", "Al", "Al", "Al", "O", "O", "O", "O", "O", "O", "O", "O", "Zn", "Zn", "Zn", "Zn", "O", "O", "O", "O", "O", "O", "O", "O", "Al", "Al", "Al", "Al", "Al", "Al", "Al", "Al", "O", "O", "O", "O", "O", "O", "O", "O", "Zn", "Zn", "Zn", "Zn", "O", "O", "O", "O", "O", "O", "O", "O", "Al", "Al", "Al", "Al", "Al", "Al", "Al", "Al", "O", "O", "O", "O", "O", "O", "O", "O", "Zn", "Zn", "Rh", "Rh", "Rh", "Rh", "Rh", "Rh", "Rh", "Rh", "Rh", "Rh", "Rh", "Rh", "Rh", "Rh", "Rh", "Rh", "Rh", "Rh", "Rh", "Rh", "Rh", "Rh", "Rh", "Rh", "Rh", "Rh", "Rh", "Rh", "Rh", "Rh", "Rh", "Rh", "Rh", "Rh", "Rh", "Rh", "Rh", "Rh", "Rh", "Rh", "Rh", "Rh", "Rh", "Rh", "Rh", "Rh", "Rh", "Rh", "Rh", "Rh", "Rh", "Rh", "Rh", "Rh", "Rh", "Rh", "Rh", "Rh", "Rh", "Rh", "Rh", "Rh", "Rh", "Rh", "Rh", "Rh", "Rh", "Rh", "Rh", "Rh", "Rh", "Rh", "Rh", "Rh", "Rh", "Rh", "Rh", "Rh", "Rh", "Rh", "Rh", "Rh", "Rh", "Rh"], "positions_angstrom": [[-1.383, 1.423, 5.756], [-7.084, 7.123, 5.756], [-0.003, 11.272, 5.501], [-5.703, 16.973, 5.501], [0.003, 5.433, 5.569], [-5.698, 11.134, 5.569], [-0.006, 8.817, 5.57], [-5.706, 14.518, 5.57], [0.001, 2.979, 5.5], [-5.7, 8.68, 5.5], [-7.091, 15.646, 5.832], [-1.391, 9.946, 5.832], [-1.383, 4.301, 5.815], [-7.084, 10.002, 5.815], [1.389, 4.306, 5.831], [-4.312, 10.006, 5.831], [1.381, 9.949, 5.815], [-4.32, 15.65, 5.815], [2.937, 5.52, 5.778], [-2.764, 11.221, 5.778], [-2.939, 5.522, 5.758], [-8.64, 11.222, 5.758], [2.761, 3.028, 5.777], [-2.939, 8.729, 5.777], [-2.764, 3.028, 5.759], [-8.465, 8.729, 5.759], [1.392, 1.43, 5.75], [-4.309, 7.131, 5.75], [-0.0, 7.126, 6.504], [-5.701, 12.826, 6.504], [1.598, 4.288, 7.665], [-4.103, 9.989, 7.665], [-4.108, 4.261, 7.643], [-9.809, 9.962, 7.643], [4.101, 4.26, 7.666], [-1.6, 9.961, 7.666], [-1.594, 4.288, 7.643], [-7.295, 9.989, 7.643], [-8.533, 14.25, 7.783], [-2.833, 8.549, 7.783], [2.829, 8.551, 7.751], [-2.872, 14.252, 7.751], [2.831, 5.701, 7.784], [-2.869, 11.402, 7.784], [-2.83, 5.699, 7.75], [-8.531, 11.4, 7.75], [-1.552, 7.122, 7.805], [-7.253, 12.823, 7.805], [4.068, 7.128, 7.784], [-1.633, 12.829, 7.784], [-4.069, 7.121, 7.783], [-9.77, 12.822, 7.783], [1.55, 7.128, 7.806], [-4.15, 12.828, 7.806], [0.0, 9.976, 8.729], [-5.701, 15.677, 8.729], [0.0, 4.276, 8.729], [-5.701, 9.976, 8.729], [-2.845, 8.357, 9.666], [-8.549, 14.038, 9.693], [2.847, 8.41, 9.614], [-2.857, 14.124, 9.644], [-2.846, 5.842, 9.61], [-8.547, 11.525, 9.646], [2.844, 5.894, 9.67], [-2.854, 11.607, 9.687], [-9.986, 12.824, 9.675], [-4.276, 7.124, 9.656], [1.417, 7.124, 9.676], [-4.272, 12.834, 9.698], [-1.419, 7.128, 9.674], [-7.13, 12.809, 9.699], [-1.427, 1.428, 9.664], [-7.12, 7.126, 9.669], [-0.03, 2.693, 9.815], [-5.731, 8.386, 9.819], [0.03, 8.386, 9.802], [-5.691, 14.074, 9.841], [0.029, 0.163, 9.829], [-5.677, 5.863, 9.797], [-0.031, 5.862, 9.808], [-5.715, 11.569, 9.841], [2.832, 5.732, 11.775], [-2.809, 11.409, 11.825], [-2.856, 4.28, 10.771], [-8.546, 9.971, 10.877], [-1.262, 7.199, 11.59], [-6.957, 12.868, 11.693], [-1.289, 1.38, 11.587], [-6.946, 7.026, 11.62], [1.24, 1.523, 11.642], [-4.414, 7.168, 11.577], [1.26, 7.059, 11.596], [-4.436, 12.762, 11.68], [-5.674, 17.107, 11.71], [0.095, 11.371, 11.654], [-0.092, 5.711, 11.659], [-5.705, 11.375, 11.682], [0.092, 8.55, 11.652], [-5.688, 14.261, 11.683], [-0.111, 2.885, 11.679], [-5.72, 8.538, 11.694], [1.168, 4.31, 11.918], [-4.361, 9.971, 11.869], [1.26, 9.954, 11.846], [-4.529, 15.662, 11.874], [-1.184, 9.928, 11.925], [-7.032, 15.657, 11.873], [-1.286, 4.329, 11.883], [-6.86, 9.974, 11.882], [-2.829, 8.509, 11.776], [2.809, 2.828, 11.822], [2.098, 15.673, 14.095], [-1.589, 11.947, 14.219], [-4.301, 12.475, 14.142], [0.278, 13.779, 14.306], [-2.435, 14.35, 14.278], [-5.05, 14.95, 14.178], [-7.741, 15.489, 14.083], [-0.572, 16.215, 14.179], [-3.204, 16.809, 14.271], [-5.927, 17.357, 14.325], [-8.641, 17.905, 14.289], [-11.387, 18.423, 14.256], [-1.335, 18.697, 14.14], [-4.054, 19.212, 14.206], [-6.744, 19.759, 14.274], [-9.466, 20.336, 14.216], [-0.872, 9.488, 14.119], [-4.773, 21.691, 14.107], [-7.518, 22.196, 14.132], [1.109, 11.362, 14.254], [2.991, 13.227, 14.264], [3.398, 14.751, 16.34], [-0.394, 10.952, 16.384], [-3.113, 11.483, 16.337], [1.523, 12.837, 16.429], [-1.213, 13.393, 16.429], [-3.927, 13.928, 16.386], [-6.594, 14.484, 16.327], [0.689, 15.291, 16.393], [-2.027, 15.84, 16.421], [-4.72, 16.396, 16.435], [-7.464, 16.926, 16.416], [-10.17, 17.459, 16.372], [-0.115, 17.726, 16.325], [-2.809, 18.292, 16.381], [-5.534, 18.844, 16.429], [-8.281, 19.381, 16.418], [-10.985, 19.926, 16.358], [-3.593, 20.727, 16.318], [-6.322, 21.27, 16.357], [-9.045, 21.811, 16.388], [-7.171, 23.697, 16.381], [-1.065, 8.094, 18.528], [0.836, 9.994, 18.528], [-1.879, 10.537, 18.528], [2.736, 11.894, 18.528], [0.021, 12.437, 18.528], [-2.694, 12.98, 18.528], [-5.408, 13.523, 18.528], [1.921, 14.337, 18.528], [-0.793, 14.88, 18.528], [-3.508, 15.423, 18.528], [-6.222, 15.966, 18.528], [-8.937, 16.509, 18.528], [1.107, 16.78, 18.528], [-1.608, 17.323, 18.528], [-4.322, 17.866, 18.528], [-7.037, 18.409, 18.528], [-9.752, 18.952, 18.528], [-2.422, 19.766, 18.528], [-5.137, 20.309, 18.528], [-7.851, 20.852, 18.528], [-5.951, 22.752, 18.528], [2.283, 15.785, 20.715], [-1.517, 11.985, 20.715], [-4.232, 12.528, 20.715], [0.383, 13.885, 20.715], [-2.332, 14.428, 20.715], [-5.046, 14.971, 20.715], [-7.761, 15.514, 20.715], [-0.431, 16.328, 20.715], [-3.146, 16.871, 20.715], [-5.86, 17.414, 20.715], [-8.575, 17.957, 20.715], [-11.29, 18.5, 20.715], [-1.246, 18.771, 20.715], [-3.96, 19.314, 20.715], [-6.675, 19.857, 20.715], [-9.39, 20.4, 20.715], [-0.703, 9.542, 20.715], [-4.775, 21.757, 20.715], [-7.489, 22.3, 20.715], [1.198, 11.442, 20.715], [3.098, 13.342, 20.715]]}, "run_times": ["search of a film's placings with PET-MAD (196 atoms): 166 s on 16 vCPUs (AMD EPYC).", "r²SCAN+rVV10 relaxation of a slab, 5 runs (84 to 196 atoms): 35 to 729 s each on 16 vCPUs (AMD EPYC, Intel Xeon).", "r²SCAN+rVV10 levels of a slab (196 atoms): 164 s on 16 vCPUs (AMD EPYC)."]}